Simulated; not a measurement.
{"formula": "SrTiO3", "space_group": "Pm-3m", "property": "the electronic and static permittivities, Born charges and optical vibrations at Γ", "method": {"name": "the dielectric response, starting from the crystal as relaxed in PBEsol", "program": "our DFT code", "run_in": "PBEsol", "as_run": ["Our DFT code calculated the response to a field and the vibrations at Γ by perturbation theory in PBEsol, for the relaxed crystal."], "by_quantity": ["birefringence: PBEsol, of the electrons alone, at long wavelengths; in size", "refractive index: PBEsol, of the electrons alone, at long wavelengths"], "in_general": "Perturbation theory gives the electronic permittivity and, except in most magnets, the Born charges. Where it can't take the ground state's functional, another stands in. Harmonic vibrations give the ions' part. Against measurements, r²SCAN's electronic permittivity was typically 5% off (HSE06's 2%), at worst 31% high or 66% low, and the top frequency 3%. Across 120 crystals, r²SCAN's static permittivity was typically 4% off below 20, and 21% above. Our DFT code gives the electrons' response and force constants. A repeat uses VASP. Our own scripts take slopes where runs give only forces or Berry phases, impose symmetry and sum rules, find the modes, and apply Gonze and Lee's formulas."}, "notes": ["Our DFT code calculated the response to a field and the vibrations at Γ by perturbation theory in PBEsol, for the relaxed crystal."], "caution": "Some of these results are doubtful; see the notes after them.", "values": {"electronic_permittivity": 6.31, "static_permittivity": null, "refractive_index": 2.512, "birefringence": 0, "lowest_optical_vibration_at_Γ_in_cm⁻¹": -78, "highest_vibration_at_Γ_without_the_longitudinal_shift_in_cm⁻¹": 533, "highest_vibration_at_Γ_with_the_longitudinal_shift_in_cm⁻¹": 764}, "structure": {"cell": {"a": 3.891}, "sites": [["Sr", "1a", 0, 0, 0], ["Ti", "1b", 0.5, 0.5, 0.5], ["O", "3c", 0, 0.5, 0.5]], "relaxed_in": "PBEsol", "starting_structure": "a measured one from the Crystallography Open Database"}, "notes_on_the_results": {"notes": ["Electronic permittivity ε∞, with the ions held: 6.31. Well below the gap and above the vibrations, the mean gives a refractive index of 2.512.", "Born charges in e, as means over directions: Sr +2.56, Ti +7.30, O −3.29 (principal values −5.79, −2.04 and −2.04).", "The static permittivity is too unsure to count as a result. A vibration at Γ is imaginary, at 78i cm⁻¹, so in PBEsol the crystal would distort, unless zero-point motion or heat holds it. The ions' response holds only at a minimum. Moving the atoms along the vibration at 78i cm⁻¹ would lower the space group to P4mm, R3m or Amm2, or further, depending on how its components are combined. From the electrons and the real vibrations alone, the static permittivity would be 11.7.", "Optical vibrations at Γ, without the longitudinal shift, in cm⁻¹: 78i* (×3), 156* (×3), 228 (×3), 533* (×3). Those marked * are infrared-active. The lowest one's kinetic energy is 70% O and 23% Ti, and the highest one's 100% O. With the field that a long polar wave brings, the highest frequency in any direction is 764 cm⁻¹, and that vibration's kinetic energy is 79% O and 20% Ti."], "on_the_method": {"caveats": ["The static permittivity is too unsure to count as a result. A vibration at Γ is imaginary, at 78i cm⁻¹, so in PBEsol the crystal would distort, unless zero-point motion or heat holds it."]}}, "run_times": {"this_calculation": ["Our DFT code, PBEsol DFPT Γ-point phonons, permittivity and Born charges with their ground state (5 atoms, 256 k-points, 256-point k-mesh for the field's response in a reduced basis): 41 s on 4 vCPUs (Intel Xeon)."]}}